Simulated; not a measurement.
{"formula": "K2Ag4S3", "space_group": "C2/m", "property": "point defect", "of": {"defect": "S vacancy", "site": ["S", "4i", 0.0332, 0, 0.7753]}, "method": {"name": "HSE06 supercell at one k-point, with the atoms held where r²SCAN left them after a search in PBEsol, and corrected for its size", "program": "VASP 6.6.1, with our DFT code for the band gap and the permittivities, and pydefect 0.10.1 for the correction", "known_error": "Seven anion vacancies' levels were 0.5 eV from measured ones on average."}, "notes": ["The remaining notes are on the crystal's structure and ground state.", "r²SCAN puts Cu's and Ag's filled d levels too high, so such a compound's gap is typically 0.6 to 1.1 eV too narrow, and can close."], "caution": "Some of these results are doubtful; see the notes after them.", "structure": {"cell": {"a": 17.573, "b": 4.265, "c": 11.586, "beta": 108.25}, "sites": [["K", "4i", 0.1679, 0, 0.3404], ["K", "4i", 0.3134, 0, 0.1587], ["Ag", "4i", 0.092, 0, 0.0111], ["Ag", "4i", 0.0888, 0, 0.5848], ["Ag", "4i", 0.4777, 0, 0.8677], ["Ag", "4i", 0.4868, 0, 0.6223], ["S", "4i", 0.0332, 0, 0.7753], ["S", "4i", 0.3378, 0, 0.886], ["S", "4i", 0.354, 0, 0.4595]], "relaxed_in": "r²SCAN", "starting_structure": "a measured one from the Crystallography Open Database"}, "values": {"host_band_gap_eV": 0.88, "stable_charges": [2, 0], "further_charges_may_be_stable": true, "transition_levels": [{"charges": "+2/0", "above_valence_band_eV": 0.43, "below_conduction_band_eV": 0.45}]}, "ground_state": {"method": "r²SCAN", "program": "our DFT code", "energy_above_hull_meV_per_atom": 0, "magnetic_order": "none"}, "notes_on_the_results": {"notes": ["Charges from +2 to 0 were calculated, in a supercell of 54 atoms whose images lie 10.9 Å apart. There, at one mean-value k-point, away from Γ, VASP relaxed eight defect structures with PBEsol, and then, with r²SCAN, the best at each charge that the defect held. A relaxation stops, often at its first step in the second functional, once it is predicted to gain under 4 meV more in the first or 8 meV in the second, and that gain is counted. One that runs out of steps may have up to 50 meV left. The size correction (after Kumagai and Oba) uses a static permittivity of 8 to 22 by axis, from our DFT code's perturbation theory with r²SCAN. That functional gives this crystal a direct gap of only 0.38 eV, so the permittivity is a rough one, from a coarse k-mesh that avoids the points of high symmetry. Of three sites it is on the one that is lowest at a charge of +2, by 0.03 and 0.21 eV in PBEsol. Its other charges were started only there, and on another site its levels may differ.", "VASP then ran HSE06 on three of the defect's structures and on the perfect cell, with the atoms held. Those are the states that were stable in r²SCAN or might become so, and the hybrid hasn't tested any other charge. The valence-band top is the perfect cell's highest level, moved by r²SCAN's step from its k-point to the true top, and the gap of 0.9 eV is HSE06's by our DFT code.", "As the Fermi level rises through the gap, the defect's charge goes from +2 to 0. (+2/0) lies 0.43 eV above the valence-band top and 0.45 eV below the conduction-band bottom. It takes more than one electron at once, but there the charge +1 lies 0.04 eV higher, so near that a negative U isn't shown. No negative state was found to be stable in the gap.", "Counting from the valence-band top, the study from r²SCAN's energies, in the same gap, has (+2/0) at 0.31 eV.", "At a charge of +2, its 6 nearest Ag (at first 2.60 to 2.73 Å away) move by up to 0.5 Å outwards. At a charge of 0, its 6 nearest Ag (at first 2.60 to 2.73 Å away) move by up to 0.2 Å inwards.", "No run was made at a negative charge, since the search stops where PBEsol shows no level of the defect's own for more electrons, so such a state isn't ruled out. Not every starting structure settled in the search for a distortion that traps an electron at a charge of +2, so a lower state at a charge of +1 may have been missed."]}, "run_times": {"this_property": ["Our DFT code, r²SCAN single point (18 atoms, 36 k-points): 22 s on 4 vCPUs (Intel Xeon).", "Our DFT code, HSE06 single point, 2 runs (18 atoms, 60 k-points): 3.1 to 3.4 min each on 32 vCPUs (Intel Xeon).", "Our DFT code, r²SCAN single point with band energies (18 atoms, 60 k-points, bands at 4 k-points): 51 s on 4 vCPUs (Intel Xeon).", "Our DFT code, r²SCAN DFPT permittivity and Born charges with their ground state (18 atoms, 25 k-points): 9.2 min on 16 vCPUs (Intel Xeon).", "Our DFT code, r²SCAN DFPT Γ-point phonons with their ground state (18 atoms, 25 k-points): 14 min on 16 vCPUs (AMD EPYC).", "pydefect, finite-size charge corrections, 10 runs: 2 to 3 s each on 4 vCPUs, summing to 22 s.", "Its runs, timed or not, include those on the perfect crystal, and the semilocal search for the defect's structures."]}}